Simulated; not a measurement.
{"formula": "SrIn2Bi", "space_group": "P4/mmm", "property": "Bader charges", "method": {"name": "r²SCAN+rVV10, with Bader's analysis of the density", "program": "our DFT code", "known_error": "In our tests on over 100 crystals, our DFT code's and VASP's mean charges of an element differed by 0.01 e in the median, and by about 0.3 e at most, in perchlorates, where our DFT code's match a calculation with all the electrons."}, "notes": ["A Bader charge is not an oxidation state: in a salt it's usually smaller, and in an alloy it also counts how the atoms share the space.", "Our own script averages the atoms' charges, and gives any maximum of the density on a bond between two like atoms of a non-metal or metalloid to those atoms.", "Electrons between the atoms, as in an electride, count as an atom's unless the density has a maximum there.", "The values leave out spin–orbit coupling."], "structure": {"cell": {"a": 4.782, "c": 5.148}, "sites": [["Sr", "1a", 0, 0, 0], ["In", "2e", 0, 0.5, 0.5], ["Bi", "1c", 0.5, 0.5, 0]], "relaxed_in": "r²SCAN+rVV10", "starting_structure": "a calculated one from the Alexandria database"}, "values": {"mean_charges_e": {"Sr": 1.3, "In": -0.21, "Bi": -0.88}, "mean_basin_volumes_Å3": {"Sr": 19.5, "In": 30.1, "Bi": 38.0}}, "ground_state": {"method": "r²SCAN+rVV10", "program": "our DFT code", "energy_above_hull_meV_per_atom": 63, "magnetic_order": "none"}, "run_times": {"this_property": ["Our DFT code, r²SCAN+rVV10 single point with Bader charges (4 atoms, 1,764 k-points): 18 s on 4 vCPUs (AMD EPYC)."]}}